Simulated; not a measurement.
{"formula": "Sc6As5Te", "space_group": "C2/m", "property": "surface energy and work function", "of": {"face": "(0 1 0)", "terminations": ["Sc2AsTe, with 2 As at 1.93 Å beneath it as cut", "2 As, with 2 Sc at 0.13 Å beneath it as cut"]}, "method": {"name": "r²SCAN on a slab", "program": "dft", "known_error": "In our r²SCAN tests, work functions were 0.2 eV too low on average and up to 0.7 (37 faces of 16 crystals), and five elements' mean surface energies within 21% of measurement; compounds' are untested."}, "notes": ["The surface stress is rough: in our test on one face of a metal, it went from 0.8 to 1.9 N/m with the mesh and the thickness.", "The cut breaks 13.8 Sc–As (2.75 to 2.79 Å) and 4.6 Sc–Te (2.90 Å) bonds per nm², for the two new faces together.", "The slab's two sides differ, so its energy and stress are their means, and any pair of numbers is in the order of the terminations.", "The slab is bare and stoichiometric. A learned potential (PET-OMat) chose its cut and starting positions, from which r²SCAN relaxed it, with its middle held. A reconstruction may have been missed, and no other thickness was tried.", "The values leave out spin–orbit coupling."], "values": {"mean_surface_energy_J_per_m2": 1.23, "work_function_eV": [3.68, 4.03], "mean_tensile_surface_stress_averaged_over_directions_N_per_m": 1.2, "outer_atoms_move_out_from_slab_middle_A": [{"Sc": -0.25, "As": 0.04, "Te": 0.31}, {"As": 0.09}]}, "structure": {"cell": {"a": 6.796, "b": 11.75, "c": 6.787, "beta": 109.54}, "sites": [["Sc", "4i", 0.2351, 0, 0.7575], ["Sc", "8j", 0.2376, 0.1755, 0.2404], ["As", "2a", 0, 0, 0], ["As", "4g", 0, 0.3384, 0], ["As", "4h", 0, 0.1674, 0.5], ["Te", "2d", 0, 0.5, 0.5]], "relaxed_in": "r²SCAN", "starting_structure": "a calculated one from the Alexandria database", "slab": {"atoms": 24, "thickness_A": 11.8, "surface_cell": {"a": 6.79, "b": 6.8, "gamma": 70.5}}}, "ground_state": {"method": "r²SCAN", "program": "dft", "energy_above_hull_meV_per_atom": 14, "magnetic_order": "none"}, "run_times": {"this_property": ["The learned potential PET-OMat, first guess at the structure, which DFT may not use (12 atoms): 11 s on 4 vCPUs (AMD EPYC).", "The learned potential PET-OMat, screening and relaxations of candidate slabs, 3 runs (at most 112 atoms): from 43 s (1 face) to 4.3 min (17 faces) on 16 vCPUs (AMD EPYC), summing to 5.8 min.", "r²SCAN relaxation in a fixed cell, 3 runs (cell with vacuum): from 45 s to 72 s (both of those: 48 atoms, 20 k-points, 4 steps) on 16 vCPUs (AMD EPYC), summing to 2.8 min.", "r²SCAN single point, 3 runs: from 3.1 min to 10 min (both of those: 12 atoms, 840 k-points) on 4 vCPUs (Intel Xeon), summing to 20 min.", "r²SCAN single point, 3 runs: from 44 s (12 atoms, 768 k-points) to 68 s (48 atoms, 35 k-points, cell with vacuum) on 16 vCPUs, summing to 2.6 min.", "Together these used 4.3 vCPU-hours.", "These runs were for 3 cuts of its faces together."]}}